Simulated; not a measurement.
{"formula": "AgCd3Zr3F20", "space_group": "P6_3/m", "property": "Bader charges", "method": {"name": "r²SCAN, with Bader's analysis of the density", "program": "our DFT code", "known_error": "In our tests on over 100 crystals, our DFT code's and VASP's mean charges of an element differed by 0.01 e in the median, and by about 0.3 e at most, in perchlorates, where our DFT code's match a calculation with all the electrons."}, "notes": ["Sites are numbered by element in the order of the structure's list, and are given only where an element's atoms differ by 0.05 e or more.", "A Bader charge is not an oxidation state: in a salt it's usually smaller, and in an alloy it also counts how the atoms share the space.", "Our own script averages the atoms' charges, and gives any maximum of the density on a bond between two like atoms of a non-metal or metalloid to those atoms.", "The remaining notes are on the crystal's structure and ground state.", "r²SCAN can choose the wrong magnetic order, or give one to a crystal that really has none."], "caution": "The crystal's structure or ground state is in some doubt; see the notes after the results.", "values": {"mean_charges_e": {"Ag": 1.33, "Cd": 1.57, "Zr": 2.91, "F": -0.74}, "charges_of_unlike_sites_e": {"F1": -0.6, "F2": -0.75, "F3": -0.73, "F4": -0.76, "F5": -0.74, "F6": -0.76, "F7": -0.74}, "mean_basin_volumes_Å3": {"Ag": 15.2, "Cd": 14.0, "Zr": 9.5, "F": 15.4}}, "structure": {"cell": {"a": 10.575, "c": 8.386}, "sites": [["Ag", "2a", 0, 0, 0.25], ["Cd", "6h", 0.1637, 0.4339, 0.25], ["Zr", "6h", 0.4146, 0.2774, 0.25], ["F", "2b", 0, 0, 0], ["F", "2c", "1/3", "2/3", 0.25], ["F", "6h", 0.0356, 0.8013, 0.25], ["F", "6h", 0.0606, 0.5873, 0.25], ["F", "6h", 0.2797, 0.0551, 0.25], ["F", "6h", 0.5499, 0.1835, 0.25], ["F", "12i", 0.1443, 0.4246, 0.5118]], "relaxed_in": "r²SCAN", "starting_structure": "a measured one from the Crystallography Open Database"}, "ground_state": {"method": "r²SCAN", "program": "our DFT code", "energy_above_hull_meV_per_atom": 14, "magnetic_order": "antiferromagnetic"}, "notes_on_the_results": {"notes": ["The basins leave out 3% of the cell, where the density is under 0.001 electrons per bohr³.", "The remaining notes are on the crystal's structure and ground state.", "Without a U, the gap in r²SCAN of a compound with moments on an open d shell can be several times too narrow."]}, "run_times": {"this_property": ["Our DFT code, r²SCAN single point with Bader charges (54 atoms, 80 k-points, spin-polarised): 3.3 min on 16 vCPUs (Intel Xeon)."]}}